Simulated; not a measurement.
{"property": "hyperfine couplings of a paramagnetic defect, as ESR and ENDOR would see them", "host": "SiGe, ordered as zinc blende (the real alloy is random)", "formula": "SiGe", "defect": "an interstitial Si", "symbol": "Si_i", "charge": 1, "spin_S": "1/2", "method": "Every coupling is calculated by DFT, and not measured, in the plane-wave PAW program VASP 6.6.1 (a patched build), with the tensors as in Szász, Hornos, Marsman and Gali (Phys. Rev. B 88, 075202). Each is under its method's name: the screened hybrid HSE06; DD-PBE0, an unscreened hybrid with a share of 1/ε∞ = 0.081 of exact exchange (with ε∞ from HSE06 in our DFT code); the meta-GGA r²SCAN; or the GGA PBEsol. With less exact exchange a trapped carrier tends to spread further. The cell has 216 sites, on r²SCAN's lattice from our DFT code, with the Γ point alone, a cutoff of 280 eV and the PAW files Ge_GW and Si_GW. The starting structure and the spin came from an earlier search over sites, shapes and spins, in r²SCAN and HSE06 in our DFT code. HSE06 relaxed it at that spin, aiming at forces under 0.05 eV/Å. Each method was then made self-consistent at that one structure and spin, from HSE06's orbitals. To show the one k-point's error, which is probably smaller in the hybrids, PBEsol was also run on a 2×2×2 Monkhorst–Pack mesh. It leaves out the frozen core's polarisation at Ge and Si. No quadrupole coupling is given for Ge, as the field gradient there depends too much on the PAW file or on spin–orbit coupling. The calculation is scalar-relativistic, with no spin–orbit coupling, and so has no g shift and no orbital term. It has no vibrations either. Nuclear spins, moments and abundances are from EasySpin's table, after Stone (IAEA INDC(NDS)-0658 and 0650).", "lab_check": "For nuclei other than transition-metal guests' own, the method passed its check against 73 measured couplings of 45 centres: HSE06's median error in a coupling's size was 7%, with 65 within 30%. DD-PBE0's was 7%, r²SCAN's 10% and PBEsol's 19%. HSE06's median error in 16 measured quadrupole couplings' sizes was 8%, and 58 of 71 centres had the point group of their source's model. Signs weren't checked, and many of the measured values were read from abstracts or from others' tables. Another 8 measured centres have no finished calculation.", "known_error": "In tests in HSE06 on a few centres, the largest coupling of the atom with the most spin changed by up to 7% in a cell twice as large (5 centres, in SiC, AlN, Si₃N₄ and HfO₂), by up to 3% with a higher cutoff and finer grids (9 centres), and by under 1% when relaxed further (10). In the first two of those tests, weaker couplings changed by up to 11% and 6%. All of those were at the Γ point. For five more centres in smaller cells of InGaZnO₄, In₂O₃ and ZnO, three of them at a mean-value point, the higher cutoff and finer grids changed none by over 4%. In narrower gaps the spin reaches further, and the errors are larger: for Se⁺ in Si, in PBEsol, 512 sites on a mesh changed the nearest Si's coupling by about 20%, and a weaker one by over a factor of two. Each PAW file was tested on a few small radicals or free ions, against all-electron X2C in PySCF in the same functional, with the coupling's operator by our own code. Each isotope below has VASP's error in a for the worst test with s-like spin, and for the worst with pure p or d spin, whose a comes from polarisation alone, where there was such a test. Those errors are percentages of the all-electron HSE06 value, and a positive one lies on the side away from zero. With p or d spin, much of r²SCAN's and PBEsol's difference from HSE06 in a is this error in the core's treatment, so b and the atoms' spins compare the functionals more fairly. The field gradients weren't tested in that way. Quadrupole couplings of B, Zn, Ga, Ge and In may be somewhat off. Searching 47 defects again, with three times the random moves, found a state that was over 0.1 eV lower at 5 of their 154 stable charges (3%), all in oxides.", "definitions": "Couplings are for H = S·A·I, with the state's whole spin S, and include the sign of the isotope's magnetic moment. The isotropic part a is the contact term. The axial part b is half of the dipolar principal value of largest size, so an axial tensor has a + 2b along its axis and a − b across it. At g = 2, 28.0 MHz splits a line by 1 mT. Vzz is the electric field gradient's principal value of largest size, and η is |Vxx − Vyy|/|Vzz|. In the methods other than HSE06, b and Vzz are from the principal values whose axes lie nearest to HSE06's. An atom's spin is the net spin, in electrons, of all the space that is nearer to it than to any other atom, so a vacancy's is shared among its neighbours. The parts by angular momentum are those within its PAW sphere, which misses much of a diffuse orbital and can take in some of a neighbour's. Places are in Å from the defect's middle. They and the axes are in the Cartesian frame of the primitive cell below. A small v is a vacancy.", "notes": ["In the search this charge was never the lowest, at any Fermi level in the gap, so it would be seen only out of equilibrium, as after light or irradiation.", "In PBEsol the largest coupling of the atom with the most spin differs between the one k-point and the mesh by 38% of the larger, so the other methods' values may be rough too."], "structure_in_HSE06": {"in_words": "One Ge lies between the sites, with 5 Si at 2.39 to 2.76 Å and 2 Ge at 2.49 to 2.77 Å. One Si lies on a 4-fold site of Ge, with 4 Si at 2.34 to 2.41 Å and 1 Ge at 2.74 Å. Those two atoms are 2.74 Å apart. Of the host's other atoms, these have drawn apart: Ge–Si from 2.40 to 3.50 Å.", "atoms_as_element_x_y_z_spin": ["Ge -1.33 0.13 -0.31 0.06", "Si 1.33 -0.13 0.31 0.01", "Si 2.63 1.28 1.65 0.03", "Si 2.58 -1.48 -1.17 0.00", "Si 0.35 1.76 -0.81 0.36", "Si -0.19 -1.50 1.58 0.01", "Ge -1.75 -0.29 -2.73 0.11", "Si -3.12 -1.66 -1.24 0.04", "Si -2.98 1.24 1.60 0.01", "Ge -1.60 2.82 0.32 0.00", "Ge -1.61 -2.94 0.19 0.01", "Ge -4.40 -0.15 0.19 0.01", "Ge -1.58 -0.13 3.01 0.00"]}, "spin_on_all_atoms_by_element": {"HSE06": {"Ge": 0.36, "Si": 0.64}, "DD-PBE0": {"Ge": 0.36, "Si": 0.64}, "r²SCAN": {"Ge": 0.35, "Si": 0.65}, "PBEsol": {"Ge": 0.41, "Si": 0.59}, "PBEsol on the mesh": {"Ge": 0.38, "Si": 0.62}}, "isotopes": {"⁷³Ge": {"I": "9/2", "γ/2π_MHz/T": -1.49, "Q_barn": -0.19, "natural_abundance_percent": 7.73, "tests_on_radicals": {"with s-like spin": {"all_electron_a_in_HSE06_MHz": -209, "VASP's_error_percent": {"HSE06": 1, "r²SCAN": -2, "PBEsol": 1}}, "with pure p spin": {"all_electron_a_in_HSE06_MHz": -60.2, "VASP's_error_percent": {"HSE06": -3, "r²SCAN": -14, "PBEsol": 0}}, "VASP's_error_in_b_in_HSE06_percent": 1}}, "²⁹Si": {"I": "1/2", "γ/2π_MHz/T": -8.465, "natural_abundance_percent": 4.6832, "tests_on_radicals": {"with s-like spin": {"all_electron_a_in_HSE06_MHz": -416, "VASP's_error_percent": {"HSE06": 1, "r²SCAN": -5, "PBEsol": 2}}, "with pure p spin": {"all_electron_a_in_HSE06_MHz": -145, "VASP's_error_percent": {"HSE06": 3, "r²SCAN": -15, "PBEsol": 8}}, "VASP's_error_in_b_in_HSE06_percent": -1}}}, "about_the_shells": "No symmetry was imposed on the runs. The approximate point group has those of the crystal's operations that keep the nearby atoms within 0.07 Å (0.2 Å in a flexible network, if its bonds match), and the main spins and their couplings within 15%, in HSE06 or on a mesh if one was run. Spins and tensors are averaged over it, since the supercell and its k-point often have less symmetry than the defect. Where they split like nuclei by more than that, the group found is too low. A shell is the nuclei of one element that lie about as far from the defect's middle and whose principal values match within about 5% of the largest, by symmetry or by chance. Its values are their mean, and its place, neighbours and axis are those of one of them. Only the defect's own atoms, those with the most spin and the most strongly coupled are given, and none that lies nearly as close to the defect's image in the next cell. The values are for one frozen structure, whose spin can be gathered on fewer atoms than ESR finds. A real centre that hops or tunnels between like distortions shows their average, and one on another of the host's sites may differ.", "approximate_point_group": "C1", "shells": [{"nucleus": "⁷³Ge", "count": 1, "role": "the defect's own", "caution": "Some of these results are doubtful; see the notes after them.", "place_Å": "-1.33 0.13 -0.31", "from_the_nearest_atom_with_the_most_spin_Å": 2.39, "neighbours": "5 Si at 2.39 to 2.76 Å and 2 Ge at 2.49 to 2.77 Å", "spin_on_each_atom": {"HSE06": 0.065, "DD-PBE0": 0.057, "r²SCAN": 0.055, "PBEsol": 0.029, "PBEsol on the mesh": 0.062}, "spin_in_its_sphere_in_HSE06": {"p": 0.044, "d": 0.005}, "isotropic_a_MHz": {"HSE06": 4.73, "DD-PBE0": 2.94, "r²SCAN": 2.58, "PBEsol": 0.2, "PBEsol on the mesh": 0.12}, "axial_b_MHz": {"HSE06": -6.2, "DD-PBE0": -5.08, "r²SCAN": -5.65, "PBEsol": -2.44, "PBEsol on the mesh": -4.9}, "principal_values_in_HSE06_MHz": [11.9, 9.98, -7.67], "axis_of_b_in_HSE06": "0.73 0.59 0.34", "notes_on_the_results": {"caution": ["Between the one k-point and the mesh, PBEsol differs by over a third in this shell's largest hyperfine coupling, so every method is rough there."]}}, {"nucleus": "²⁹Si", "count": 1, "role": "the defect's own", "place_Å": "1.33 -0.13 0.31", "from_the_nearest_atom_with_the_most_spin_Å": 2.41, "neighbours": "4 Si at 2.34 to 2.41 Å and 1 Ge at 2.74 Å", "spin_on_each_atom": {"HSE06": 0.01, "DD-PBE0": 0.013, "r²SCAN": 0.009, "PBEsol": 0.012, "PBEsol on the mesh": 0.018}, "spin_in_its_sphere_in_HSE06": {"s": -0.001, "p": -0.005, "d": 0.004}, "isotropic_a_MHz": {"HSE06": 6.57, "DD-PBE0": 2.2, "r²SCAN": 3.44, "PBEsol": -3.4, "PBEsol on the mesh": 0.63}, "axial_b_MHz": {"HSE06": 1.78, "DD-PBE0": 1.43, "r²SCAN": 1.93, "PBEsol": 0.88, "PBEsol on the mesh": 1.15}, "principal_values_in_HSE06_MHz": [10.1, 6.32, 3.26]}, {"nucleus": "²⁹Si", "count": 1, "role": "the one with the most spin in HSE06", "caution": "Some of these results are doubtful; see the notes after them.", "place_Å": "0.35 1.76 -0.81", "neighbours": "3 Ge at 2.35 to 2.49 Å and 1 Si at 2.41 Å", "spin_on_each_atom": {"HSE06": 0.362, "DD-PBE0": 0.325, "r²SCAN": 0.355, "PBEsol": 0.195, "PBEsol on the mesh": 0.293}, "spin_in_its_sphere_in_HSE06": {"s": 0.013, "p": 0.136, "d": 0.003}, "isotropic_a_MHz": {"HSE06": -92.7, "DD-PBE0": -72.8, "r²SCAN": -129, "PBEsol": -46.0, "PBEsol on the mesh": -78.9}, "axial_b_MHz": {"HSE06": -43.4, "DD-PBE0": -39.1, "r²SCAN": -43.3, "PBEsol": -23.3, "PBEsol on the mesh": -35.2}, "principal_values_in_HSE06_MHz": [-179, -50.6, -47.9], "axis_of_b_in_HSE06": "0.55 0.51 0.66", "notes_on_the_results": {"caution": ["Between the one k-point and the mesh, PBEsol differs by over a third in this shell's largest hyperfine coupling, so every method is rough there."]}}, {"nucleus": "²⁹Si", "count": 1, "place_Å": "2.63 1.28 1.65", "from_the_nearest_atom_with_the_most_spin_Å": 3.39, "neighbours": "1 Si at 2.34 Å and 3 Ge at 2.40 to 2.41 Å", "spin_on_each_atom": {"HSE06": 0.026, "DD-PBE0": 0.026, "r²SCAN": 0.024, "PBEsol": 0.021, "PBEsol on the mesh": 0.027}, "spin_in_its_sphere_in_HSE06": {"s": 0.003, "p": 0.001, "d": 0.003}, "isotropic_a_MHz": {"HSE06": -30.7, "DD-PBE0": -28.7, "r²SCAN": -31.4, "PBEsol": -19.1, "PBEsol on the mesh": -21.5}, "axial_b_MHz": {"HSE06": -1.48, "DD-PBE0": -1.27, "r²SCAN": -1.5, "PBEsol": -0.96, "PBEsol on the mesh": -1.13}, "principal_values_in_HSE06_MHz": [-33.7, -30.3, -28.1], "axis_of_b_in_HSE06": "0.35 0.70 0.62"}, {"nucleus": "⁷³Ge", "count": 1, "place_Å": "-1.75 -0.29 -2.73", "from_the_nearest_atom_with_the_most_spin_Å": 3.5, "neighbours": "3 Si at 2.37 to 2.44 Å and 1 Ge at 2.49 Å", "spin_on_each_atom": {"HSE06": 0.114, "DD-PBE0": 0.103, "r²SCAN": 0.11, "PBEsol": 0.063, "PBEsol on the mesh": 0.092}, "spin_in_its_sphere_in_HSE06": {"s": 0.007, "p": 0.061, "d": 0.002}, "isotropic_a_MHz": {"HSE06": -20.9, "DD-PBE0": -18.0, "r²SCAN": -21.6, "PBEsol": -13.3, "PBEsol on the mesh": -15.7}, "axial_b_MHz": {"HSE06": -6.37, "DD-PBE0": -5.79, "r²SCAN": -6.21, "PBEsol": -3.43, "PBEsol on the mesh": -5.18}, "principal_values_in_HSE06_MHz": [-33.6, -14.6, -14.3], "axis_of_b_in_HSE06": "0.63 0.63 0.45"}, {"nucleus": "²⁹Si", "count": 1, "caution": "Some of these results are doubtful; see the notes after them.", "place_Å": "-3.12 -1.66 -1.24", "from_the_nearest_atom_with_the_most_spin_Å": 4.88, "neighbours": "5 Ge at 2.37 to 2.69 Å", "spin_on_each_atom": {"HSE06": 0.042, "DD-PBE0": 0.043, "r²SCAN": 0.04, "PBEsol": 0.03, "PBEsol on the mesh": 0.045}, "spin_in_its_sphere_in_HSE06": {"s": 0.002, "p": 0.008, "d": 0.004}, "isotropic_a_MHz": {"HSE06": -20.8, "DD-PBE0": -18.5, "r²SCAN": -22.9, "PBEsol": -10.1, "PBEsol on the mesh": -23.6}, "axial_b_MHz": {"HSE06": -3.51, "DD-PBE0": -3.74, "r²SCAN": -3.44, "PBEsol": -2.94, "PBEsol on the mesh": -3.74}, "principal_values_in_HSE06_MHz": [-27.8, -18.3, -16.3], "axis_of_b_in_HSE06": "0.55 0.61 -0.57", "notes_on_the_results": {"caution": ["Between the one k-point and the mesh, PBEsol differs by over a third in this shell's largest hyperfine coupling, so every method is rough there."]}}, {"nucleus": "²⁹Si", "count": 1, "place_Å": "-0.15 4.12 1.68", "from_the_nearest_atom_with_the_most_spin_Å": 3.47, "neighbours": "4 Ge at 2.38 to 2.40 Å", "spin_on_each_atom": {"HSE06": 0.018, "DD-PBE0": 0.019, "r²SCAN": 0.016, "PBEsol": 0.015, "PBEsol on the mesh": 0.018}, "spin_in_its_sphere_in_HSE06": {"s": 0.002, "d": 0.002}, "isotropic_a_MHz": {"HSE06": -19.0, "DD-PBE0": -17.8, "r²SCAN": -20.3, "PBEsol": -11.5, "PBEsol on the mesh": -11.4}, "axial_b_MHz": {"HSE06": -0.8, "DD-PBE0": -0.68, "r²SCAN": -0.84, "PBEsol": -0.56, "PBEsol on the mesh": -0.56}, "principal_values_in_HSE06_MHz": [-20.6, -18.9, -17.5]}, {"nucleus": "²⁹Si", "count": 1, "place_Å": "2.63 4.09 -1.19", "from_the_nearest_atom_with_the_most_spin_Å": 3.29, "neighbours": "4 Ge at 2.39 to 2.41 Å", "spin_on_each_atom": {"HSE06": 0.011, "DD-PBE0": 0.013, "r²SCAN": 0.011, "PBEsol": 0.012, "PBEsol on the mesh": 0.012}, "spin_in_its_sphere_in_HSE06": {"s": 0.002, "p": -0.001, "d": 0.001}, "isotropic_a_MHz": {"HSE06": -19.4, "DD-PBE0": -18.9, "r²SCAN": -21.1, "PBEsol": -12.3, "PBEsol on the mesh": -12.1}, "axial_b_MHz": {"HSE06": 0.29, "DD-PBE0": 0.23, "r²SCAN": 0.42, "PBEsol": 0.38, "PBEsol on the mesh": 0.04}, "principal_values_in_HSE06_MHz": [-19.7, -19.6, -18.8], "axis_of_b_in_HSE06": "0.71 0.70 0.00"}], "agreement_between_methods": {"about": "Each is against HSE06. The overlap is 1 − Σ|s − s′|/Σ(|s| + |s′|) over all atoms, and is 1 where their spins are the same. The counts and the mean are over the shells above that have a principal value of 5 MHz or more in HSE06, and the mean is of the changes' sizes, in the principal value whose axis lies nearest to that of HSE06's largest.", "DD-PBE0": {"overlap_of_the_atoms'_spins": 0.94, "shells_with_the_same_sign_of_a": "8 of 8", "same_strongest_shell": true, "mean_change_in_the_largest_principal_value_percent": 16}, "r²SCAN": {"overlap_of_the_atoms'_spins": 0.96, "shells_with_the_same_sign_of_a": "8 of 8", "same_strongest_shell": true, "mean_change_in_the_largest_principal_value_percent": 12}, "PBEsol": {"overlap_of_the_atoms'_spins": 0.68, "shells_with_the_same_sign_of_a": "7 of 8", "same_strongest_shell": true, "mean_change_in_the_largest_principal_value_percent": 54}}, "host_crystal": {"space_group": "F-43m", "primitive_cell_Å": ["2.7734 -2.7734 0.0000", "-2.7734 0.0000 -2.7734", "2.7734 2.7734 0.0000"], "supercell_matrix": [[3, 6, 3], [3, 0, 3], [3, 0, -3]], "nearest_image_Å": 16.6}, "run_times": ["a rough start in PBEsol or PBEsol+U, an HSE06 relaxation, and the couplings in HSE06 and then in the three other methods, and in PBEsol on a mesh, in VASP (217 atoms): 5,316 s on 32 vCPUs (AMD EPYC)."]}